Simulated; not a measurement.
{"formula": "Nb2V2C3", "space_group": "C2/m", "property": "phonon spectrum", "method": {"name": "harmonic phonons by finite displacements in r²SCAN", "program": "The DFT code for the forces and phonopy 4.13 for the interpolation, with our own scripts for the force constants and sums", "known_error": "In our tests on crystals that r²SCAN makes metals without moments, the entropy at 298 K was typically 2% from the measured one and at worst 13% too low (13 crystals), the highest optical frequency at Γ, without any longitudinal shift, typically 4% and at worst 14% (14), and the zone's boundary wasn't tested."}, "notes": ["The force constants are from frozen waves at 14 distinct wavevectors, on a superlattice that is at least 12 Å across.", "The electrons are smeared by 0.15 eV, which weakens any anomaly that comes from the Fermi surface.", "The sums over the modes are given whether or not the crystal survives to each temperature, and leave out anharmonicity, thermal expansion and the electrons' part.", "The k-points can move a metal's low modes far: in our tests a denser mesh raised one by half in one metal, and made a large imaginary one real in another.", "An instability that the Fermi surface causes between the calculated wavevectors could be missed, as could a weak one to a uniform strain.", "The Debye temperature is that of a Debye spectrum with the same mean frequency, and can lie far from the usual one, which rests on the sound waves.", "The dispersion's lines are in the reciprocal axes of the conventional cell, and run from Γ up to the wave that doubles the primitive cell. A point with * is interpolated, which is least sure for the lowest branches, and can make a real mode imaginary.", "Wavevectors q are in the reciprocal axes of the conventional cell."], "values": {"has_imaginary_modes": false, "highest_frequency_cm-1": 721, "optical_frequencies_at_gamma_cm-1": [184, 184, 220, 220, 246, 277, 277, 318, 368, 594, 594, 614, 621, 640, 642, 666, 689, 711], "frequencies_at_zone_boundary_cm-1": {"q = (1, 0, 0)": [84, 133, 165, 173, 175, 218, 220, 230, 266, 269, 323, 330, 578, 588, 623, 626, 630, 632, 676, 679, 698], "q = (0, 0, 1/2)": [101, 122, 155, 175, 181, 189, 202, 261, 267, 278, 304, 318, 589, 593, 612, 616, 627, 634, 658, 689, 705], "q = (1, 0, 1/2)": [117, 155, 169, 171, 184, 205, 207, 218, 273, 281, 291, 361, 583, 587, 594, 623, 626, 632, 647, 674, 721], "q = (1/2, 1/2, 0)": [165, 179, 200, 209, 244, 251, 258, 271, 286, 292, 312, 348, 574, 599, 607, 628, 640, 646, 683, 684, 711], "q = (1/2, 1/2, 1/2)": [177, 189, 192, 211, 222, 245, 251, 264, 285, 306, 327, 355, 574, 598, 604, 627, 648, 663, 669, 683, 705]}, "dispersion_cm-1": {"(ζ, 0, 0)": {"ζ = 0": [0, 0, 0, 184, 184, 220, 221, 246, 277, 277, 319, 368, 594, 594, 614, 621, 640, 642, 666, 689, 711], "ζ = 1/4*": [33, 44, 66, 182, 183, 219, 221, 245, 275, 277, 317, 365, 591, 592, 616, 622, 639, 640, 667, 689, 708], "ζ = 1/2": [60, 85, 127, 177, 179, 211, 220, 241, 272, 277, 316, 354, 585, 589, 622, 622, 636, 636, 669, 692, 700], "ζ = 3/4*": [78, 118, 166, 170, 180, 205, 220, 235, 268, 273, 319, 340, 580, 588, 623, 626, 632, 633, 672, 687, 697], "ζ = 1": [84, 133, 165, 173, 175, 218, 220, 230, 266, 269, 323, 330, 578, 588, 623, 626, 630, 632, 676, 679, 698]}, "(0, ζ, 0)": {"ζ = 0": [0, 0, 0, 184, 184, 220, 221, 246, 277, 277, 319, 368, 594, 594, 614, 621, 640, 642, 666, 689, 711], "ζ = 1/4*": [125, 131, 161, 204, 211, 213, 244, 250, 271, 284, 317, 363, 583, 606, 624, 631, 640, 640, 652, 689, 709], "ζ = 1/2": [163, 185, 201, 205, 246, 251, 261, 268, 280, 293, 318, 345, 575, 602, 607, 625, 649, 657, 670, 684, 714], "ζ = 3/4*": [122, 173, 178, 191, 211, 221, 239, 252, 275, 294, 320, 328, 578, 607, 608, 627, 634, 657, 675, 677, 702], "ζ = 1": [84, 133, 165, 173, 175, 218, 220, 230, 266, 269, 323, 330, 578, 588, 623, 626, 630, 632, 676, 679, 698]}, "(0, 0, ζ)": {"ζ = 0": [0, 0, 0, 184, 184, 220, 221, 246, 277, 277, 319, 368, 594, 594, 614, 621, 640, 642, 666, 689, 711], "ζ = 1/8*": [34, 42, 61, 183, 189, 213, 217, 246, 274, 276, 316, 364, 592, 594, 615, 620, 639, 640, 667, 684, 713], "ζ = 1/4*": [65, 79, 111, 182, 195, 200, 208, 249, 269, 274, 310, 351, 590, 594, 616, 617, 635, 636, 671, 673, 714], "ζ = 3/8*": [90, 109, 144, 181, 182, 196, 202, 260, 263, 275, 304, 332, 589, 594, 614, 616, 630, 634, 662, 681, 710], "ζ = 1/2": [101, 122, 155, 175, 181, 189, 202, 261, 267, 278, 304, 318, 589, 593, 612, 616, 627, 634, 658, 689, 705]}}, "density_of_states": {"bin_width_cm-1": 40, "percent_of_modes": [0, 1, 2, 4, 12, 12, 12, 8, 5, 1, 0, 0, 0, 0, 7, 17, 11, 8, 0]}, "mean_frequency_cm-1": 407, "mean_frequency_by_element_cm-1": {"Nb": 207, "V": 291, "C": 618}, "debye_temperature_of_the_mean_frequency_K": 781, "widest_gap_cm-1": 202, "branch_groups": [{"branches": 12, "range_cm-1": [0, 369], "kinetic_energy_percent": {"Nb": 49, "V": 47}}, {"branches": 9, "range_cm-1": [571, 721], "kinetic_energy_percent": {"C": 95}}], "zero_point_energy_meV_per_atom": 75.7, "vibrational_free_energy_meV_per_atom": {"50 K": 76, "100 K": 75, "200 K": 68, "298 K": 55, "600 K": -20, "1000 K": -173}, "vibrational_entropy_J_per_K_mol_atoms": {"50 K": 0.5, "100 K": 3.0, "200 K": 9.8, "298 K": 16.1, "600 K": 30.5, "1000 K": 42.5}, "isochoric_heat_capacity_J_per_K_mol_atoms": {"50 K": 1.5, "100 K": 6.4, "200 K": 13.6, "298 K": 17.9, "600 K": 22.7, "1000 K": 24.1}, "isochoric_specific_heat_at_298_K_J_per_g_K": 0.387, "mean_on_site_force_constant_N_per_m": {"Nb": 265, "V": 287, "C": 278}, "rms_displacement_along_one_axis_at_298_K_Å": {"Nb": 0.052, "V": 0.053, "C": 0.059}, "rms_displacement_along_one_axis_at_0_K_Å": {"Nb": 0.031, "V": 0.036, "C": 0.05}, "rms_displacement_by_axis_at_298_K_Å": {"Nb": {"a": 0.051, "b": 0.049, "c": 0.054}, "V": {"a": 0.056, "b": 0.053, "c": 0.052}, "C": {"a": 0.06, "b": 0.057, "c": 0.06}}}, "structure": {"cell": {"a": 10.388, "b": 3.073, "c": 5.219, "beta": 106.64}, "sites": [["Nb", "4i", 0.3832, 0, 0.1432], ["V", "4i", 0.1475, 0, 0.3489], ["C", "2a", 0, 0, 0], ["C", "4i", 0.2477, 0, 0.7442]], "relaxed_in": "r²SCAN", "starting_structure": "a calculated one from the Alexandria database"}, "ground_state": {"method": "r²SCAN", "program": "dft", "energy_above_hull_meV_per_atom": 6, "magnetic_order": "none"}, "notes_on_the_results": {"notes": ["The zone's boundary is listed only where a wave doubles the cell. The softest mode there has 66% of its kinetic energy on Nb and 28% on V, and moves the atoms mostly along c. Nb moves furthest."]}, "run_times": {"this_property": ["r²SCAN single point, 135 runs: from 12 s (7 atoms, 1,344 k-points) to 4.8 min (28 atoms, 336 k-points) on 16 vCPUs, summing to 3.7 h.", "phonopy, phonon spectrum and thermal properties from given force constants (7 atoms): 2 s on 4 vCPUs (AMD EPYC).", "phonopy, phonon density of states from given force constants (7 atoms): 2 s on 4 vCPUs (AMD EPYC).", "phonopy, phonon dispersion from given force constants (7 atoms): 1 s on 4 vCPUs (AMD EPYC).", "Together these used 59 vCPU-hours."]}}